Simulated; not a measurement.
{"formula": "Zr4Mo2In3C3", "space_group": "C2/c", "property": "plasma frequency and Fermi velocity", "method": {"name": "r²SCAN", "program": "The DFT code and BoltzTraP2 26.3.1", "known_error": "In our tests on 28 metals, its plasma frequencies missed the measured ones by 13% in the median and were mostly too high, most of all in the magnets Fe and FeSn, at 1.7 and 2.6 times the measured."}, "notes": ["BoltzTraP2 interpolated the bands from 418 irreducible k-points. The sums over the Fermi surface are at 300 K, without spin–orbit coupling. The plasma frequency is Drude's, unscreened. All electrons are taken to have one mean free path λ, which isn't calculated. Correlations that make electrons heavier are left out."], "values": {"plasma_frequency_eV": 2.38, "rms_fermi_velocity_1e5_m_per_s": 3.25, "resistivity_times_mean_free_path_1e-16_ohm_m2": 30.2, "lowest_plasma_frequency_eV": 1.64, "highest_plasma_frequency_eV": 2.76, "resistivity_times_mean_free_path_along_best_axis_1e-16_ohm_m2": 22.9, "resistivity_times_mean_free_path_along_worst_axis_1e-16_ohm_m2": 54.6}, "structure": {"cell": {"a": 9.754, "b": 5.648, "c": 14.958, "beta": 102.65}, "sites": [["Zr", "8f", 0.1123, 0.0797, 0.0881], ["Zr", "8f", 0.2189, 0.0866, 0.4119], ["Mo", "8f", 0.0626, 0.4127, 0.9256], ["In", "4e", 0, 0.889, 0.25], ["In", "8f", 0.1534, 0.4307, 0.2487], ["C", "4c", 0.25, 0.25, 0], ["C", "8f", 0.0809, 0.2569, 0.5]], "relaxed_in": "r²SCAN", "starting_structure": "a calculated one from the Open Quantum Materials Database"}, "ground_state": {"method": "r²SCAN", "program": "dft", "energy_above_hull_meV_per_atom": 42, "magnetic_order": "none"}, "notes_on_the_results": {"notes": ["The plasma frequency is 2.76 eV at 6° from a, 2.57 along b and 1.64 at 6° from the normal to the ab plane, with a root mean square of 2.38. On their own k-mesh, these sums have 0.34 states per eV and atom at the Fermi level.", "The resistivity times λ is 22.9 × 10⁻¹⁶ Ω m² at 5° from a, 26.8 along b and 54.6 at 5° from the normal to the ab plane, with a harmonic mean of 30.2."]}, "run_times": {"this_property": ["r²SCAN single point with band energies, 5 runs (24 atoms, 120 k-points): from 30 s (bands at 57 k-points) to 2.9 min (bands at 320 k-points) on 16 vCPUs (Intel Xeon), summing to 8.5 min.", "BoltzTraP2, band interpolation and Boltzmann transport, 3 runs (24 atoms, 9 bands): from 3 s (57 irreducible k-points) to 4 s (418 irreducible k-points) on 4 vCPUs (AMD EPYC), summing to 10 s.", "Together these used 2.3 vCPU-hours."]}}